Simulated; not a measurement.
{"formula": "BaRhPtIn2", "space_group": "P4/nmm", "property": "optical response and colour of a metal", "method": {"name": "r²SCAN", "program": "dft", "known_error": "In our tests on 21 metals, its reflectance near 633 nm missed the measured one by 4 percentage points in the median, but by 19 to 28 in copper, TiN and AuAl₂, and in an earlier test by 38 in VN."}, "notes": ["The spectrum is that of independent particles, without local fields or spin–orbit coupling. The free electrons' damping isn't calculated, but taken as 0.1 eV. The transitions between bands are smeared by 0.1 eV, and their lifetimes, which would smooth peaks and dips, are left out.", "A reflectance is a flat surface's at normal incidence, and the colour is that of its mirror reflection in daylight. They and ε are means over polarisations. The film is free-standing and has that mean ε, and the sunlight is AM1.5G. The sphere is far smaller than the wavelength, and a value for a range is a mean over photon energy. The dip is the lowest clear local minimum from 390 to 750 nm, and its place is only rough.", "The lowest plasmon is taken as the first energy at which ε₁ rises through zero with an ε₂ under 2, or under 5 if that zero is sharp. The strongest peak of energy loss can lie far higher. Over 8 eV ε₁ often grazes zero, so the plasmon can be many eV wide, and another zero could have counted. Its energy hasn't been tested against measurement."], "structure": {"origin_choice": 2, "cell": {"a": 4.697, "c": 10.872}, "sites": [["Ba", "2c", 0.25, 0.25, 0.2331], ["Rh", "2a", 0.75, 0.25, 0], ["Pt", "2c", 0.25, 0.25, 0.6312], ["In", "2b", 0.75, 0.25, 0.5], ["In", "2c", 0.25, 0.25, 0.8835]], "relaxed_in": "r²SCAN", "starting_structure": "a calculated one from the Open Quantum Materials Database"}, "values": {"unscreened_plasma_energy_of_free_electrons_eV": 3.78, "least_unscreened_plasma_energy_over_polarisations_eV": 2.78, "polarisation_of_plasmon_and_onset": "across c", "lowest_plasmon_eV": 10.66, "interband_onset_eV": null, "reflectance_percent": {"450 nm": 48, "550 nm": 60, "633 nm": 66, "650 nm": 65}, "permittivity_at_633_nm": {"ε1": -11, "ε2": 18}, "dip_in_reflectance": {"wavelength_nm": 720, "reflectance_percent": 61}, "interband_ε2": {"0.5 eV": 57, "0.75 eV": 38, "1 eV": 35, "1.25 eV": 29, "1.5 eV": 24, "2 eV": 16, "3 eV": 8.0, "5 eV": 3.6}, "plasmonic_quality_−ε1/ε2_at_633_nm": 0.58, "colour_CIELAB": {"L*": 82, "a*": 3, "b*": 11, "C*": 11}, "sunlight_absorbed_by_an_opaque_piece_percent": 39, "daylight_through_a_10_nm_film_percent": 34, "width_of_hyperbolic_range_eV": 0.0, "absorption_of_a_small_sphere_in_water_um2_per_um3": {"400 to 700 nm": 24, "700 to 1350 nm": 5.4}, "mean_interband_ε2_from_800_to_2500_nm": 35}, "ground_state": {"method": "r²SCAN", "program": "dft", "energy_above_hull_meV_per_atom": 27, "magnetic_order": "none"}, "notes_on_the_results": {"notes": ["The free electrons' plasma energy is 3.78 eV (4.2 across c and 2.8 along c). The plasmon is given for light polarised across c, where the crystal conducts best. That polarisation's ε₁ first rises through zero at 4.96 eV, but with an ε₂ of 3.5 that is too damped to count as a plasmon. With such a loss a zero counts only if its width is under a fifth of its energy, and this one's width is 3.20 eV. The lowest zero that is sharp, or has little loss, is the plasmon at 10.66 eV.", "Up to 8 eV, the mean ε₂ of the transitions between bands has a local peak of 4.5 at 6.2 eV. For light polarised across c, the ε₂ of the transitions between bands is already over 1 at 0.3 eV, the lowest energy that is looked at, so no onset is given. A clear window, in which it stays under 1 just above the plasmon, is looked for only where the plasmon lies under 5 eV.", "Between 0.5 and 5 eV, a small sphere of it in water absorbs with its most prominent peak at 4.84 eV, where its cross-section for each volume is 91 μm² per μm³ and ε is −2.9 + 4.5i for the polarisation that absorbs most. The sphere's plasmon needs ε₁ near −3.5 and a small ε₂.", "From 5.99 eV to 7.03 eV, ε₁ is negative for one polarisation and positive for another, and that is the widest of several such stretches. But to count as hyperbolic it has to be larger in size than ε₂ in both, and no such range is 0.05 eV wide. Within that stretch it comes nearest at 6.28 eV, where ε is 1.4 + 4.6i across c and −1.3 + 4.2i along c."]}, "run_times": {"this_property": ["r²SCAN single point with independent-particle optics (10 atoms, 256 k-points, 128-point k-mesh for the optics, 171 bands, k·p interpolation between the k-points): 2.0 min on 4 vCPUs (AMD EPYC)."]}}